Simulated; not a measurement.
{"formula": "CuCrO2", "space_group": "R-3m", "property": "the optical frequencies, with the atoms that move in each", "method": {"name": "lattice dynamics at Γ, starting from the crystal as relaxed in vdW-DF3-opt2", "program": "VASP 6.6.1", "run_in": "vdW-DF3-opt2", "as_run": ["VASP calculated the vibrations at Γ from displacements in vdW-DF3-opt2, for the relaxed crystal, in its magnetic order and averaged over that order's domains."], "in_general": "The harmonic frequencies at the zone centre of the primitive cell are calculated in the ground state's own method and magnetic order, for a metal or an insulator. They leave out the longitudinal shift, anharmonicity and the rest of the zone, so they can't show that a crystal is stable. Against 15 or more crystals' measurements, r²SCAN's and HSE06's highest frequency was typically 2 or 3% off, more if soft. Our DFT code gives the force constants, or VASP the forces on displaced atoms, from which our own scripts take them. The scripts impose the crystal's symmetry and the acoustic sum rule, and find the modes."}, "notes": ["VASP calculated the vibrations at Γ from displacements in vdW-DF3-opt2, for the relaxed crystal, in its magnetic order and averaged over that order's domains."], "values": {"lowest_optical_vibration_at_Γ_in_cm⁻¹": 138, "highest_vibration_at_Γ_without_the_longitudinal_shift_in_cm⁻¹": 672}, "structure": {"cell": {"a": 2.929, "c": 17.334}, "sites": [["Cu", "3a", 0, 0, 0], ["Cr", "3b", 0, 0, 0.5], ["O", "6c", 0, 0, 0.1068]], "relaxed_in": "vdW-DF3-opt2", "starting_structure": "a measured one from the Crystallography Open Database"}, "notes_on_the_results": {"notes": ["Optical vibrations at Γ in cm⁻¹, each with the element that has the largest share of its kinetic energy: 138 (×2, 56% Cu), 369 (52% Cr), 439 (×2, 100% O), 495 (×2, 67% O), 669 (100% O), 672 (78% O). In a polar crystal these are the transverse frequencies.", "Each element's frequency in cm⁻¹, if one of its atoms moved in every primitive cell, all in step, with the other atoms held, as a root mean square over sites and directions: Cu 207, Cr 316 and O 503. That leaves out the forces between an atom and its own copies, the nearest 2.9 Å away, so an atom that moved alone could be far faster. The root mean square of all the frequencies at Γ, with the three acoustic ones as zero, is 403 cm⁻¹."]}, "run_times": {"this_calculation": ["VASP, vdW-DF3-opt2 forces in one displaced cell for Γ phonons, 14 runs (16 atoms, 84 k-points, spin-polarised): 6.4 to 8.6 min each on 16 vCPUs, summing to 1.8 h."]}}